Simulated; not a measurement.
{"formula": "CaMnIrP2", "space_group": "I-4m2", "property": "Bader charges", "method": {"name": "r²SCAN, with Bader's analysis of the density", "program": "our DFT code", "known_error": "In our tests on over 100 crystals, our DFT code's and VASP's mean charges of an element differed by 0.01 e in the median, and by about 0.3 e at most, in perchlorates, where our DFT code's match a calculation with all the electrons."}, "notes": ["A Bader charge is not an oxidation state: in a salt it's usually smaller, and in an alloy it also counts how the atoms share the space.", "Our own script averages the atoms' charges, and gives any maximum of the density on a bond between two like atoms of a non-metal or metalloid to those atoms.", "Electrons between the atoms, as in an electride, count as an atom's unless the density has a maximum there.", "The values leave out spin–orbit coupling.", "The remaining notes are on the crystal's structure and ground state.", "r²SCAN can give a metal moments that are too large, or that the real one lacks, and can choose the wrong order."], "values": {"mean_charges_e": {"Ca": 1.39, "Mn": 0.77, "Ir": -0.77, "P": -0.7}, "mean_basin_volumes_Å3": {"Ca": 12.4, "Mn": 11.2, "Ir": 20.4, "P": 17.8}}, "structure": {"cell": {"a": 4.026, "c": 9.843}, "sites": [["Ca", "2a", 0, 0, 0], ["Mn", "2c", 0, 0.5, 0.25], ["Ir", "2d", 0, 0.5, 0.75], ["P", "4e", 0, 0, 0.38]], "relaxed_in": "r²SCAN", "starting_structure": "a calculated one from the Alexandria database"}, "ground_state": {"method": "r²SCAN", "program": "our DFT code", "energy_above_hull_meV_per_atom": 122, "magnetic_order": "antiferromagnetic"}, "run_times": {"this_property": ["Our DFT code, r²SCAN single point with Bader charges (10 atoms, 576 k-points, spin-polarised): 51 s on 16 vCPUs (AMD EPYC)."]}}